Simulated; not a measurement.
{"title": "On fluorinated bixbyite In₂O₃(111), with 3.4 F per nm², one In atom takes 1 I in exchange for the surface's halide", "sort": "ligand exchange", "process": "A model of a step in thermal atomic layer etching. Materials and reagents are varied systematically, so this pair needn't be a known or workable etch.", "surface": "fluorinated bixbyite In₂O₃(111), with 3.4 F per nm². The reacting atom is one of the top In atoms, chosen for its bonds to F. It starts with 3 O and 3 F as neighbours, of which no F is terminal.", "notation": "Each energy is that of its equation's right side less the left, so it's negative where energy is released. What isn't in square brackets is a gas.", "series": [{"series": "On fluorides and fluorinated surfaces, a metal atom takes 1 I in exchange for the surface's halide", "what_changes": "the surface", "here": "fluorinated bixbyite In₂O₃(111), with 3.4 F per nm²"}, {"series": "On fluorinated bixbyite In₂O₃(111), with 3.4 F per nm², one In atom takes 1 of an anionic ligand in exchange for the surface's halide", "what_changes": "the ligand", "here": "I"}, {"series": "On fluorinated bixbyite In₂O₃(111), with 3.4 F per nm², one In atom takes one I after another", "what_changes": "their number", "here": 1}], "method": {"slab": "The slab was cut from the bulk crystal, with 3 trilayers, of which the lowest is held. Some of the top layer's O were each exchanged for two F, at places that were sought with the learned potential PET-MAD and ranked in r²SCAN+rVV10. Its back has the same ending, which is held too. For this record DFT relaxed all but the 43 held atoms of the slab's 126 (In₄₈O₆₆F₁₂), in a periodic cell of 14.32 by 14.32 Å at 120° (1.78 nm²) that is 27.5 Å high.", "dft": "Plane-wave PAW DFT in our DFT code, with a cutoff of 570 eV (around which the plane waves fade out), a 2×2 mesh of k-points shifted from Γ by 0.5 and 0.5 of a step, Gaussian smearing of 0.02 eV and a dipole correction. Each gas is one molecule in a box, at the same cutoff. Structures were converged on r²SCAN+rVV10's own forces, to 0.03 eV/Å unless a doubt says otherwise, by our optimiser, in which a learned potential only chooses the next point. Each energy is then a single point with a search for lower electronic states, magnetic ones included. The values in HSE06-D3(BJ), rev-vdW-DF2, RPBE and ωB97M-V are such single points on r²SCAN+rVV10's structures, and not those methods' own minima or saddles. RPBE has no dispersion term, so can put a state that dispersion binds, as it does a large adsorbed molecule, far too high.", "search": "Each changed surface was searched with the potential PET-MAD-S 1.6, learned from r²SCAN without spin, with D3(BJ) added, in 144 to 576 relaxations from random starts, short hot dynamics, ligands placed anew and hops of anions. Only forms in which every ligand is whole and bonded to the reacting atom, and no other metal atom has moved by over 1.6 Å, were counted. Those counts include a deeper search, from new starts and with more moves of anions, for the surface without its In atom and 3 F. The vacancy was also searched without the limit on moves, which gained 0.1 eV at most. Molecules' shapes and spins were searched with the learned potential OrbMol-v2. DFT relaxed the lowest one or few of each, and its own lowest is given. A lower form may exist."}, "known_errors": ["This sort missed our check against the temperatures at which chlorosilanes and TiCl₄ begin to etch fluoride powders, which tests only an order. Over 17 cases, the energy of an atom's whole removal from one flat face in r²SCAN+rVV10 put 28 of 38 like pairs (74%) in the measured order, where the mark was 75% and chance gives 50%. Those cases rest on seven slabs, and no other ligand or sort of surface was tested.", "A search with twice the effort and another seed led DFT to a form of one of the changed surfaces over 0.1 eV lower in 11 of 46 repeated cases (by up to 1.33 eV). Those repeats were made without any deeper search. On halides, slabs with 1.5 to 2.1 times the atoms changed 12 cases' energies by 0.076 eV on average (2.1% of their mean size), and by at most 0.22. VASP, on the same structures and where it found the same total moments, changed 26 cases' energies by 0.035 eV on average (1.3% of their mean size), and by at most 0.18. A finer k-mesh changed 24 cases' energies by 0.007 eV on average (0.2% of their mean size), and by at most 0.08.", "With two or more ligands on the atom, one search alone can miss a far lower form. ", "Molecules and crystals passed our check of the changes between like cases, against measured or tabulated enthalpies, which include the vibrations that these energies lack. r²SCAN+rVV10's mean errors, with their shares of the enthalpies' mean size, were 0.17 eV (5%) for 19 sublimations of halides, 0.10 eV (9%) for 13 gaseous dimers and adducts, 0.31 eV (33%) for 9 gas reactions that each exchange two to four F for Cl (half of it from InF₃ alone) and 0.33 eV (35%) for 4 reactions that form gaseous acetylacetonates. In the first two groups its values mostly lie above the enthalpies. On r²SCAN+rVV10's structures the four shares were 4, 8, 50 and 52% in HSE06-D3(BJ); 11, 10, 39 and 46% in rev-vdW-DF2; 43, 42, 41 and 53% in RPBE; 4, 5, 35 and 24% in ωB97M-V.", "Energies are electronic ones, extrapolated to no smearing, with no zero-point, thermal or entropy terms and no spin–orbit coupling. They hold for this slab and coverage, and the slab's size wasn't varied for this case.", "These are differences between minima. No barrier was calculated, nor any decomposition of the ligands, and each gas is the one written molecule, though some would condense or form larger ones."], "values": [{"quantity": "energy to take up the last ligand from its acid", "definition": "[the starting surface] + HI → [the surface with 1 I on its In atom and 1 F fewer] + HF", "eV": {"r²SCAN+rVV10": -0.63, "HSE06-D3(BJ)": -0.97, "rev-vdW-DF2": -0.6, "RPBE": -0.32, "ωB97M-V": -0.66}, "agreement": "The 4 methods with dispersion agree on the sign, and span 0.37 eV, or 59% of r²SCAN+rVV10's value. RPBE, without dispersion, has the same sign as r²SCAN+rVV10."}, {"quantity": "energy for the atom to leave with its ligands", "definition": "[the surface with 1 I on its In atom and 1 F fewer] → [the surface without its In atom and 3 F] + InF₂I", "eV": {"r²SCAN+rVV10": 6.22, "HSE06-D3(BJ)": 5.98, "rev-vdW-DF2": 5.12, "RPBE": 3.21, "ωB97M-V": 6.28}, "agreement": "The 4 methods with dispersion agree on the sign, and span 1.16 eV, or 19% of r²SCAN+rVV10's value. RPBE, without dispersion, has the same sign as r²SCAN+rVV10."}, {"quantity": "energy for the atom to leave as its plain halide", "definition": "[the starting surface] → [the surface without its In atom and 3 F] + InF₃", "eV": {"r²SCAN+rVV10": 6.65, "HSE06-D3(BJ)": 6.17, "rev-vdW-DF2": 5.54, "RPBE": 3.88, "ωB97M-V": 6.68}, "agreement": "The 4 methods with dispersion agree on the sign, and span 1.14 eV, or 17% of r²SCAN+rVV10's value. RPBE, without dispersion, has the same sign as r²SCAN+rVV10."}, {"quantity": "energy of the whole removal from this site", "definition": "[the starting surface] + HI → [the surface without its In atom and 3 F] + InF₂I + HF", "eV": {"r²SCAN+rVV10": 5.59, "HSE06-D3(BJ)": 5.01, "rev-vdW-DF2": 4.52, "RPBE": 2.89, "ωB97M-V": 5.62}, "agreement": "The 4 methods with dispersion agree on the sign, and span 1.10 eV, or 20% of r²SCAN+rVV10's value. RPBE, without dispersion, has the same sign as r²SCAN+rVV10."}, {"quantity": "dimerisation energy of the product", "definition": "2 InF₂I → (InF₂I)₂", "eV": {"r²SCAN+rVV10": -2.15, "HSE06-D3(BJ)": -1.96, "rev-vdW-DF2": -1.78, "RPBE": -1.4, "ωB97M-V": -2.09}, "agreement": "The 4 methods with dispersion agree on the sign, and span 0.37 eV, or 17% of r²SCAN+rVV10's value. RPBE, without dispersion, has the same sign as r²SCAN+rVV10."}, {"quantity": "energy to take up the last ligand from another reagent", "definition": "[the starting surface] + SiI₄ → [the surface with 1 I on its In atom and 1 F fewer] + SiFI₃", "eV": {"r²SCAN+rVV10": -1.2, "HSE06-D3(BJ)": -1.34, "rev-vdW-DF2": -1.1, "RPBE": -0.8, "ωB97M-V": -1.24}, "agreement": "The 4 methods with dispersion agree on the sign, and span 0.24 eV, or 20% of r²SCAN+rVV10's value. RPBE, without dispersion, has the same sign as r²SCAN+rVV10."}, {"quantity": "energy of the whole removal from this site by that reagent", "definition": "[the starting surface] + SiI₄ → [the surface without its In atom and 3 F] + InF₂I + SiFI₃", "eV": {"r²SCAN+rVV10": 5.02, "HSE06-D3(BJ)": 4.64, "rev-vdW-DF2": 4.02, "RPBE": 2.4, "ωB97M-V": 5.04}, "agreement": "The 4 methods with dispersion agree on the sign, and span 1.02 eV, or 20% of r²SCAN+rVV10's value. RPBE, without dispersion, has the same sign as r²SCAN+rVV10."}], "states": {"about": "All of these are r²SCAN+rVV10's, unless a key names another method. An atom's number is its place in the cell, and a bonded neighbour is any atom within about 1.3 times the sum of the covalent radii. A slab's gap and edges are those of the whole thin slab at its k-points, surface states and underside included, so they aren't the material's own. Those points omit Γ, so they can overstate even the slab's gap, and serve only to compare states. Where a molecule has no bound empty level, its LUMO is a state of its box. The dipole is the whole cell's, and is positive where its positive end is on top. Numbers differ from state to state. Positions are those of the reacting atom, its ligands and their bonded neighbours, or of the atoms around a vacancy, with the vacuum along +z.", "each": [{"state": "the starting surface", "formula": "In₄₈O₆₆F₁₂", "bonded_neighbours_Å": {"In102": "O85 2.11, O86 2.11, O84 2.11, F122 2.22, F123 2.22, F121 2.22"}, "bonds_that_tie_it_to_the_surface_Å": {"In102": [2.11, 2.11, 2.11, 2.22, 2.22, 2.22]}, "bader_charges_e": {"In102": 2.03}, "gap_eV": {"r²SCAN+rVV10": 1.99, "HSE06-D3(BJ)": 2.96}, "band_edges_from_the_vacuum_eV": {"r²SCAN+rVV10": {"highest_filled": -7.25, "lowest_empty": -5.26}, "HSE06-D3(BJ)": {"highest_filled": -7.94, "lowest_empty": -4.98}}, "dipole_e_Å": 0.04, "positions_Å": "O84 15.99 0.97 12.30; O85 14.33 -1.93 12.30; O86 12.65 0.96 12.30; In102 14.32 0.00 13.16; F121 14.38 1.89 14.32; F122 12.66 -0.89 14.32; F123 15.92 -0.99 14.32"}, {"state": "the surface with 1 I on its In atom and 1 F fewer", "formula": "In₄₈O₆₆IF₁₁", "bonded_neighbours_Å": {"In102": "O84 2.09, O86 2.11, O85 2.12, F121 2.25, F122 2.25, I126 2.95"}, "bonds_that_tie_it_to_the_surface_Å": {"In102": [2.09, 2.11, 2.12, 2.25, 2.25]}, "ligands'_bonds_to_metal_atoms_Å": ["I: I126–In101 3.14, I126–In102 2.95, I126–In111 2.92"], "rise_from_its_starting_place_Å": 0.03, "bader_charges_e": {"In102": 1.9, "I126": -0.41}, "gap_eV": {"r²SCAN+rVV10": 2.03, "HSE06-D3(BJ)": 2.99}, "band_edges_from_the_vacuum_eV": {"r²SCAN+rVV10": {"highest_filled": -7.16, "lowest_empty": -5.12}, "HSE06-D3(BJ)": {"highest_filled": -7.84, "lowest_empty": -4.85}}, "dipole_e_Å": 0.14, "positions_Å": "O84 15.99 0.98 12.29; O85 14.31 -1.91 12.33; O86 12.65 0.94 12.35; In101 12.52 -3.06 13.10; In102 14.36 0.03 13.20; In111 10.78 0.21 13.49; F121 14.42 1.96 14.34; F122 16.04 -0.98 14.31; I126 12.66 -0.93 15.40"}, {"state": "HI", "formula": "HI", "bonded_neighbours_Å": {"H1": "I2 1.61"}, "bader_charges_e": {"H1": -0.06, "I2": 0.06}}, {"state": "HF", "formula": "HF", "bonded_neighbours_Å": {"H1": "F2 0.92"}, "bader_charges_e": {"H1": 0.72, "F2": -0.72}}, {"state": "the surface without its In atom and 3 F", "formula": "In₄₇O₆₆F₉", "other_starts_relaxed_by_dft_lie_higher_by_eV": [0.38, 0.4, 0.47], "bonded_neighbours_Å": {"O86": "In110 2.06, In61 2.08, In100 2.13", "O85": "In109 2.06, In59 2.08, In101 2.13", "O84": "In108 2.06, In60 2.08, In99 2.13", "F120": "In110 2.12, In101 2.21", "F121": "In109 2.12, In99 2.21", "In110": "O86 2.06, O92 2.15, O89 2.15, O117 2.16, F120 2.12", "In109": "O85 2.06, O91 2.15, O88 2.15, O119 2.16, F121 2.12", "In108": "O84 2.06, O90 2.15, O87 2.15, O118 2.16, F122 2.12"}, "gap_eV": {"r²SCAN+rVV10": 1.71, "HSE06-D3(BJ)": 2.71}, "dipole_e_Å": 0.43, "positions_Å": "O84 16.06 0.93 12.23; O85 14.26 -1.97 12.23; O86 12.65 1.04 12.23; In108 16.14 2.71 13.27; In109 15.75 -2.93 13.27; In110 11.07 0.22 13.27; F120 12.13 -1.15 14.48; F121 16.41 -1.32 14.48"}, {"state": "InF₂I", "formula": "InIF₂", "bonded_neighbours_Å": {"In1": "F3 1.93, F2 1.93, I4 2.60"}, "bader_charges_e": {"In1": 1.71, "F2": -0.7, "F3": -0.7, "I4": -0.31}, "homo_lumo_gap_eV": {"r²SCAN+rVV10": 3.95, "HSE06-D3(BJ)": 4.68}, "positions_Å": "In1 8.02 8.66 7.97; F2 7.94 9.79 9.53; F3 8.82 9.60 6.47; I4 7.18 6.21 7.87"}, {"state": "InF₃", "formula": "InF₃", "bonded_neighbours_Å": {"In1": "F4 1.92, F3 1.92, F2 1.92"}, "bader_charges_e": {"In1": 2.05, "F4": -0.68}}, {"state": "(InF₂I)₂", "formula": "In₂I₂F₄", "bonded_neighbours_Å": {"In1": "F2 1.93, F7 2.10, F3 2.10, I4 2.60", "In5": "F6 1.93, F3 2.10, F7 2.10, I8 2.60"}, "bader_charges_e": {"In1": 1.76, "In5": 1.76, "F7": -0.74, "I8": -0.32}}, {"state": "SiI₄", "formula": "SiI₄", "bonded_neighbours_Å": {"Si1": "I5 2.44, I3 2.44, I2 2.44, I4 2.44"}, "bader_charges_e": {"Si1": 2.04, "I5": -0.51}}, {"state": "SiFI₃", "formula": "SiI₃F", "bonded_neighbours_Å": {"Si1": "F2 1.58, I5 2.42, I3 2.42, I4 2.42"}, "bader_charges_e": {"Si1": 2.5, "F2": -0.87, "I5": -0.54}}]}, "run_times": ["r²SCAN+rVV10 relaxation in our DFT code, with the learned potential PET-MAD choosing the steps, 10 runs (122 to 126 atoms): 87 to 196 s each on 16 vCPUs (AMD EPYC).", "r²SCAN+rVV10 single point in our DFT code, with a search for lower electronic states, 10 runs (122 to 126 atoms): 194 to 321 s each on 16 vCPUs (AMD EPYC).", "search for low forms with the learned potential PET-MAD and D3(BJ), 5 runs (122 to 126 atoms): 960 to 3,901 s each on 16 vCPUs (AMD EPYC, Intel Xeon).", "search for low forms with the learned potential PET-MAD and D3(BJ) (126 atoms): 1,986 s on 32 vCPUs (AMD EPYC).", "rev-vdW-DF2 single point in our DFT code, with a search for lower electronic states, 4 runs (122 to 126 atoms): 163 to 222 s each on 16 vCPUs (AMD EPYC, Intel Xeon).", "RPBE single point in our DFT code, with a search for lower electronic states, 4 runs (122 to 126 atoms): 143 to 189 s each on 16 vCPUs (AMD EPYC).", "HSE06-D3(BJ) single point in our DFT code, with a search for lower electronic states, 3 runs (122 to 126 atoms): 30 to 32 s each on one H200.", "ωB97M-V single point in our DFT code, with a search for lower electronic states, 3 runs (122 to 126 atoms): 99 to 112 s each on one H200.", "search for a molecule's low forms with the learned potential OrbMol-v2, 7 runs (2 to 7 atoms): 9 to 27 s each on 8 vCPUs (AMD EPYC).", "r²SCAN+rVV10 relaxation of a molecule in our DFT code, with the learned potential OrbMol-v2 choosing the steps, 7 runs (2 to 8 atoms): 12 to 38 s each on 16 vCPUs (AMD EPYC, Intel Xeon).", "r²SCAN+rVV10 single point of a molecule in our DFT code, with a search for lower electronic states, 6 runs (2 to 5 atoms): 32 to 64 s each on 8 vCPUs (AMD EPYC, Intel Xeon).", "rev-vdW-DF2 single point of a molecule in our DFT code, with a search for lower electronic states, 6 runs (2 to 5 atoms): 18 to 35 s each on 8 vCPUs (AMD EPYC, Intel Xeon).", "RPBE single point of a molecule in our DFT code, with a search for lower electronic states, 6 runs (2 to 5 atoms): 9 to 13 s each on 8 vCPUs (AMD EPYC).", "HSE06-D3(BJ) single point of a molecule in our DFT code, with a search for lower electronic states, 3 runs (2 to 4 atoms): 19 to 23 s each on 8 vCPUs (AMD EPYC).", "ωB97M-V single point of a molecule in our DFT code, with a search for lower electronic states, 3 runs (2 to 4 atoms): 58 to 90 s each on 8 vCPUs (AMD EPYC).", "HSE06-D3(BJ) single point in our DFT code, with a search for lower electronic states (122 atoms): 34 s on one H100.", "ωB97M-V single point in our DFT code, with a search for lower electronic states (122 atoms): 114 s on one H100.", "HSE06-D3(BJ) single point of a molecule in our DFT code, with a search for lower electronic states, 2 runs (4 to 8 atoms): 20 to 212 s each on 16 vCPUs (AMD EPYC, Intel Xeon).", "ωB97M-V single point of a molecule in our DFT code, with a search for lower electronic states, 2 runs (4 to 8 atoms): 116 to 169 s each on 16 vCPUs (AMD EPYC, Intel Xeon).", "r²SCAN+rVV10 single point of a molecule in our DFT code, with a search for lower electronic states (8 atoms): 97 s on 16 vCPUs (Intel Xeon).", "rev-vdW-DF2 single point of a molecule in our DFT code, with a search for lower electronic states (8 atoms): 18 s on 16 vCPUs (AMD EPYC).", "RPBE single point of a molecule in our DFT code, with a search for lower electronic states (8 atoms): 42 s on 16 vCPUs (Intel Xeon).", "HSE06-D3(BJ) single point of a molecule in our DFT code, with a search for lower electronic states, 2 runs (5 atoms): 11 to 17 s each on one H200.", "ωB97M-V single point of a molecule in our DFT code, with a search for lower electronic states, 2 runs (5 atoms): 18 to 20 s each on one H200."]}